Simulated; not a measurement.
{"material": "amorphous ZrO₂", "defect": "Ba in place of Zr", "method": "These results are calculated by density functional theory, in the hybrid HSE06 unless a key names another functional. The film is modelled by 6 periodic cells, with no surface, which were chosen from 12 for a low energy and a wide gap. First the learned potential PET-MAD-S 1.6 quenched them from the melt at about 70 K/ps, with springs to keep hot anions from pairing. r²SCAN then aged each by keeping whichever of over 100 local disturbances lowered it, and r²SCAN+rVV10 relaxed it to zero stress. Plain r²SCAN then relaxed its atoms once more. Each site is a random Zr atom of a cell. The film only relaxes about the defect, and isn't melted or annealed with it, so an impurity that was there during growth may be bonded otherwise. Our plane-wave PAW DFT code relaxed each charge at fixed volume and spin, first in r²SCAN (500 eV) from distorted starts and from the neighbouring charges' structures, and then in HSE06 (450 eV) from the best of those, at Γ. Spin–orbit coupling and zero-point motion are left out. Charged cells have Kumagai and Oba's correction, and vertical levels that of Gake et al., both in our own code, with the film's dielectric constants from perturbation theory in r²SCAN, at Γ in one to three of its cells.", "known_error": "In our tests, mostly on vacancies, H and main-group guests in oxides and nitrides, a site's thermodynamic level in HSE06 moved by 0.05 eV in VASP at the same structures (root mean square), by 0.2 in a cell four times as large, and by 0.2 with 60% more starts, which moved a mean of six sites by 0.1. Most hardly moved, and a few by 1 eV or more. Those starts moved HSE06's vertical levels by 0.4 eV, and formation energies in both HSE06 and r²SCAN by 0.2, apart from two sites in Si₃N₄. Where we compared them, HSE06's gaps of such cells lay from about 1.5 eV under measured ones (SiO₂ and AlN) to about 1 over (Nb₂O₅), so whether a level near an edge is in a real film's gap isn't settled.", "check_against_measurements": "In HSE06, eleven vertical levels in amorphous oxides were 0.9 eV from measured absorption, photoemission and detrapping energies (root mean square), which misses our bar of 0.6, though an absorption also has the attraction that these leave out. The error in a change was 1.2 eV, against 2.1 for predicting none. HSE06's thermodynamic levels in two silicate glasses failed against redox potentials in melts: under 80% of pairs were in order, and changes were worse than predicting none. A melt compensates each charge and these cells don't, and the errors follow the defect's charge, by about 1 eV for each unit.", "definitions": "A level is the Fermi level at which two relaxed charges are equal in energy, whatever barrier lies between them. A vertical level keeps the atoms of its first charge, and has no attraction between electron and hole. Each method's edges are its own highest filled and lowest empty levels of the same cell with nothing added. They can be tail states, and they and the film's own traps can lie on the miscoordinated atoms that a fast quench leaves. U is the level at which a charge gains an electron less that at which it loses one. It is given only at sites where every carrier is on or beside the defect, and the spin on the Ba changes in both steps with no bond between anions made or broken, so its mean needn't be the difference of the mean levels. A carrier counts as spread if under about half of it lies in a sphere of 15 atoms' volume. So small a cell can't hold a shallow, hydrogen-like state. A state with no unpaired electron is spin-restricted. Each method has its own state of each charge, which is the lowest that it found, except that one with a spread carrier has to be 0.7 eV lower to count, and one with a carrier trapped elsewhere 0.5 eV. Charges that weren't tried can be lower, as the film itself can trap further carriers. A bond is any contact within 0.45 Å of the covalent radii's sum that no third atom bridges at over 80°. Formation energies have the Fermi level at the method's own valence edge, and exchange atoms with bcc Ba and ω-Zr. They leave out what the glass itself gained, where undoing the defect shows a gain. If the Ba held all the change, its formal valence would be the charge plus 4.", "charges_tried": ["0", "−1", "−2"], "sites": 6, "levels": [{"charges": "0/−1", "above_valence_edge_in_hse06_ev": {"mean": 2.13, "standard_deviation": 0.39, "sites": 6}, "below_conduction_edge_in_hse06_ev": {"mean": 3.08, "standard_deviation": 0.41, "sites": 6}, "above_valence_edge_by_site_in_hse06_ev": [1.62, 2.11, 2.23, 2.02, 2.0, 2.81], "above_valence_edge_in_r2scan_ev": {"mean": 1.07, "standard_deviation": 0.3, "sites": 6}, "notes_on_hse06": ["At all 6 sites the spin changes on the atoms beside the Ba, and hardly on the Ba itself."]}, {"charges": "−1/−2", "above_valence_edge_in_hse06_ev": {"mean": 1.42, "standard_deviation": 0.17, "sites": 6}, "below_conduction_edge_in_hse06_ev": {"mean": 3.79, "standard_deviation": 0.2, "sites": 6}, "above_valence_edge_by_site_in_hse06_ev": [1.57, 1.34, 1.69, 1.28, 1.33, 1.34], "above_valence_edge_in_r2scan_ev": {"mean": 0.78, "standard_deviation": 0.17, "sites": 6}, "notes_on_hse06": ["At all 6 sites the spin changes on the atoms beside the Ba, and hardly on the Ba itself."]}, {"charges": "0/−2", "above_valence_edge_in_hse06_ev": {"mean": 1.78, "standard_deviation": 0.19, "sites": 6}, "below_conduction_edge_in_hse06_ev": {"mean": 3.43, "standard_deviation": 0.23, "sites": 6}, "above_valence_edge_by_site_in_hse06_ev": [1.59, 1.72, 1.96, 1.65, 1.66, 2.07], "above_valence_edge_in_r2scan_ev": {"mean": 0.92, "standard_deviation": 0.21, "sites": 6}}], "vertical_levels": [{"from_charge": "−1", "to_charge": "−2", "above_valence_edge_in_hse06_ev": {"mean": 3.26, "standard_deviation": 0.32, "sites": 6}, "below_conduction_edge_in_hse06_ev": {"mean": 1.95, "standard_deviation": 0.33, "sites": 6}, "above_valence_edge_by_site_in_hse06_ev": [3.03, 3.2, 3.52, 2.96, 3.06, 3.78]}, {"from_charge": "−2", "to_charge": "−1", "above_valence_edge_in_hse06_ev": {"mean": 0.22, "standard_deviation": 0.04, "sites": 3}, "below_conduction_edge_in_hse06_ev": {"mean": 5.07, "standard_deviation": 0.08, "sites": 3}, "above_valence_edge_by_site_in_hse06_ev": [0.22, 0.19, null, null, 0.26, null], "notes_on_hse06": ["At 3 of the 6 sites there is no value, as a carrier lay away from the defect, the orbital nearest the gap wasn't the defect's, the changed state wasn't found on it, or a calculation failed. The mean leaves such sites out."]}], "states_in_hse06": [{"charge": "0", "sites_by_where_its_carriers_lie": {"on or beside the defect": 6}, "sites_where_it_is_the_lowest_of_the_charges_tried_somewhere_in_the_gap": 6, "sites_by_unpaired_electrons": {"0": 6}, "sites_with_a_new_bond_between_anions": {"O–O": 6}, "bonds_of_the_added_Ba": {"O": {"mean_number": 7.3, "mean_length_angstrom": 2.67}}, "formation_energy_in_r2scan_ev": {"mean": 6.77, "standard_deviation": 0.73, "sites": 6}}, {"charge": "−1", "sites_by_where_its_carriers_lie": {"on or beside the defect": 6}, "sites_where_it_is_the_lowest_of_the_charges_tried_somewhere_in_the_gap": 0, "sites_by_unpaired_electrons": {"1": 6}, "sites_by_element_with_most_spin": {"O": 6}, "spin_on_the_added_Ba_where_the_state_has_unpaired_electrons": {"mean": 0.01, "standard_deviation": 0.01, "sites": 6}, "bonds_of_the_added_Ba": {"O": {"mean_number": 7.5, "mean_length_angstrom": 2.64}}, "formation_energy_in_r2scan_ev": {"mean": 7.84, "standard_deviation": 0.61, "sites": 6}}, {"charge": "−2", "sites_where_it_is_the_lowest_of_the_charges_tried_somewhere_in_the_gap": 6, "sites_by_unpaired_electrons": {"0": 6}, "bonds_of_the_added_Ba": {"O": {"mean_number": 7.7, "mean_length_angstrom": 2.65}}, "formation_energy_in_r2scan_ev": {"mean": 8.62, "standard_deviation": 0.58, "sites": 6}}], "film": {"cells": 6, "atoms_in_a_cell": {"O": 72, "Zr": 36}, "atoms_of_all_its_cells_by_number_of_bonds_in_r2scan": {"O": {"2": 12, "3": 262, "4": 156, "5": 2}, "Zr": {"5": 6, "6": 79, "7": 109, "8": 21, "9": 1}}, "density_in_r2scan_rvv10_g_per_cm3": 5.51, "static_dielectric_constant_in_r2scan": 21.55, "electronic_dielectric_constant_in_r2scan": 4.72, "gap_in_hse06_ev": 5.21, "gap_in_r2scan_ev": 4.05, "cells_found_to_trap_one_hole_stably_with_nothing_added_in_hse06": "6 of 6", "level_of_that_hole_above_valence_edge_in_hse06_ev": {"mean": 0.97, "standard_deviation": 0.06, "sites": 6}, "cells_found_to_trap_one_electron_stably_with_nothing_added_in_hse06": "6 of 6", "level_of_that_electron_above_valence_edge_in_hse06_ev": {"mean": 4.61, "standard_deviation": 0.12, "sites": 6}}, "run_times": ["a batch of r²SCAN relaxations in our DFT code, 86 runs (108 atoms): 10 to 646 s each on 16 vCPUs (AMD EPYC).", "a batch of HSE06 relaxations in our DFT code, 45 runs (108 atoms): 42 to 1,277 s each on 16 vCPUs (AMD EPYC, Intel Xeon).", "a batch of HSE06 single points in our DFT code, 6 runs (108 atoms): 41 to 187 s each on 16 vCPUs (AMD EPYC, Intel Xeon)."]}